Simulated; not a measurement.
{"material": "amorphous Sb₂Se₃", "nominal_atomic_percent": {"Sb": 40.0, "Se": 60.0}, "how_its_cells_were_made": "A learned potential (a NEP) cooled 6 melts of about 100 atoms (starting temperature 1200 K) at 0.7 to 2.1 K/ps, under 0.3 GPa, and another, PET-MAD, annealed them. VASP, in r²SCAN+rVV10 without spin, then relaxed each glass's atoms and volume at 0 K. The melts were cooled under a load, which was chosen to bring six trial glasses near their measured densities. So fast a quench leaves more disorder than a real glass has, and the composition may really crystallise or unmix.", "cell": "Number 2 of 6. One cell's values scatter about the glass's.", "atoms_in_the_cell": {"Sb": 40, "Se": 60}, "structure": {"method": "A learned potential's quench, last relaxed in r²SCAN+rVV10 by our DFT code.", "cubic_cell_side_angstrom": 14.577, "positions_angstrom": {"Sb": [[13.89, 12.61, 5.95], [5.87, 10.29, 6.43], [11.61, 1.45, 10.88], [5.02, 2.18, 4.02], [6.08, 4.09, 8.79], [13.52, 1.99, 14.33], [5.21, 4.35, 12.71], [9.43, 5.29, 4.42], [5.11, 7.8, 9.5], [13.5, 7.95, 10.78], [5.15, 0.77, 0.32], [9.48, 8.48, 1.81], [0.86, 3.32, 7.86], [8.71, 7.17, 12.73], [8.56, 12.32, 0.23], [7.83, 10.82, 9.77], [3.6, 13.75, 6.65], [12.23, 5.24, 12.44], [14.5, 0.32, 3.19], [2.76, 13.41, 13.34], [3.97, 11.42, 10.05], [1.04, 9.41, 3.71], [9.28, 1.12, 3.68], [13.88, 6.88, 7.21], [11.07, 10.25, 4.56], [0.4, 10.78, 12.84], [1.72, 5.06, 11.6], [4.82, 9.05, 2.52], [3.88, 5.49, 3.49], [10.98, 12.08, 11.81], [14.51, 3.74, 4.35], [10.17, 14.45, 7.47], [11.57, 10.24, 8.27], [10.04, 3.21, 8.43], [11.98, 13.3, 1.01], [2.3, 0.47, 9.93], [12.9, 7.04, 1.97], [6.3, 12.95, 3.03], [8.84, 3.13, 13.63], [2.16, 6.84, 0.13]], "Se": [[11.78, 6.45, 4.3], [0.94, 7.59, 9.15], [4.11, 14.24, 2.53], [11.82, 12.76, 4.26], [1.29, 11.98, 4.43], [7.9, 7.02, 3.25], [2.79, 10.15, 12.04], [0.06, 1.58, 6.19], [7.86, 9.0, 14.44], [1.42, 2.4, 2.63], [14.56, 13.41, 1.01], [13.55, 10.1, 6.45], [5.99, 10.43, 11.51], [11.46, 0.48, 13.52], [9.23, 3.45, 2.57], [8.92, 10.71, 3.05], [7.49, 8.47, 8.63], [5.83, 12.66, 7.64], [8.6, 13.15, 12.33], [4.54, 11.22, 4.33], [2.51, 9.91, 1.59], [2.7, 1.31, 14.06], [7.8, 5.38, 14.44], [3.48, 6.82, 12.34], [8.32, 4.95, 7.68], [12.05, 4.11, 0.17], [1.81, 12.93, 8.38], [0.6, 13.48, 11.96], [13.13, 4.6, 8.18], [3.98, 1.32, 8.01], [11.52, 7.64, 8.23], [11.82, 11.08, 14.05], [9.93, 9.8, 10.95], [5.96, 4.57, 4.71], [1.53, 4.36, 14.1], [12.35, 14.37, 8.99], [3.97, 7.83, 4.65], [14.52, 7.95, 13.19], [9.57, 10.7, 6.67], [9.93, 4.35, 11.49], [5.59, 2.97, 1.61], [13.72, 10.57, 10.58], [1.7, 4.89, 5.94], [6.03, 11.83, 0.63], [13.82, 2.52, 11.49], [8.55, 1.13, 9.06], [3.75, 9.47, 7.75], [12.36, 1.48, 2.31], [8.06, 0.19, 1.35], [10.77, 2.04, 6.12], [11.17, 7.44, 13.44], [6.63, 5.57, 10.86], [7.06, 0.93, 5.09], [6.77, 2.16, 12.37], [0.64, 6.19, 2.76], [4.81, 6.01, 7.64], [4.7, 6.49, 1.21], [4.34, 14.01, 11.26], [3.58, 3.37, 10.82], [13.42, 9.63, 2.3]]}}, "density": {"method": "The volume that VASP's r²SCAN+rVV10 gave after the learned potential's quench.", "known_error": "It was about 4% under the measured density in 32 chalcogenide glasses and films.", "g_per_cm3": 5.15}, "thermal_conductivity": {"method": "Calculated by the harmonic theory of Allen and Feldman, in r²SCAN+rVV10 without spin, by our plane-wave PAW DFT code. That relaxed the cell's atoms again at its volume, to 0.003 eV/Å, and found its force constants by perturbation theory, at 300 eV and Γ. They were interpolated to 4×4×4 wavevectors, with the long-ranged forces of the Born charges. A mode's diffusivity sums its couplings to the others by the heat flux, and we gave that sum's delta function a Gaussian's standard deviation of 0.33 meV, which is four spacings of the lower half of the modes. The modes have Bose–Einstein statistics, and the structure is frozen at every temperature. Anharmonicity, the long free paths of sound waves, any electrons' heat and a film's interfaces are left out.", "known_error": "It usually reads low, and it failed its check on changes. For about 35 chalcogenide glasses and films at room temperature, it gave a median of about 0.75 of the measured value, and 0.6 to 1.15 for eight in ten. Most bulk selenides read about 0.7, as did Ge₂Sb₂Te₅, the best-measured film, while one laboratory's films and two Te-rich glasses mostly read high. It followed the changes among bulk Ge–Ga–Se glasses, but among like tellurides it did worse than assuming none. Other temperatures are unchecked, and many such glasses soften or crystallise below 600 K.", "at_300_k_w_per_m_k": 0.166, "along_x_y_and_z_at_300_k_w_per_m_k": [0.148, 0.18, 0.169], "by_temperature_w_per_m_k": {"100 K": 0.146, "150 K": 0.157, "200 K": 0.162, "250 K": 0.164, "300 K": 0.166, "400 K": 0.167, "500 K": 0.168, "600 K": 0.168}}, "dielectric_response": {"method": "Perturbation theory in r²SCAN+rVV10 by our DFT code, on one shifted k-point, with the ions' part from the harmonic modes at Γ. One soft mode can dominate that part in a cell.", "known_error": "These weren't checked against measurements, and defect levels in a quenched cell's gap can inflate them. In 99 chalcogenide cells the electronic constant was a median 6% above that of a method in VASP, and the static one 9%.", "electronic_dielectric_constant": 10.3, "static_dielectric_constant": 26.3, "mean_born_charges_e": {"Sb": 3.11, "Se": -2.07}}, "notes_on_the_results": {"remarks": ["1 of the 6 melts showed Bragg peaks at first, and ended amorphous only when cooled again, faster."]}, "run_times": ["r²SCAN+rVV10 relaxation, perturbation theory with a field and Allen–Feldman sums in our DFT code (100 atoms): 1,225 s on 16 vCPUs (AMD EPYC)."]}